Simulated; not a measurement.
{"formula": "Mg2Cu4Au3", "space_group": "C2/m", "property": "plasma frequency and Fermi velocity", "method": {"name": "r²SCAN", "program": "The DFT code and BoltzTraP2 26.3.1", "known_error": "In our tests on 28 metals, its plasma frequencies missed the measured ones by 13% in the median and were mostly too high, most of all in the magnets Fe and FeSn, at 1.7 and 2.6 times the measured."}, "notes": ["BoltzTraP2 interpolated the bands from 3350 irreducible k-points. The sums over the Fermi surface are at 300 K, without spin–orbit coupling. The plasma frequency is Drude's, unscreened. All electrons are taken to have one mean free path λ, which isn't calculated. Correlations that make electrons heavier are left out."], "values": {"plasma_frequency_eV": 7.11, "rms_fermi_velocity_1e5_m_per_s": 10.2, "resistivity_times_mean_free_path_1e-16_ohm_m2": 10.3, "lowest_plasma_frequency_eV": 6.28, "highest_plasma_frequency_eV": 7.97, "resistivity_times_mean_free_path_along_best_axis_1e-16_ohm_m2": 8.28, "resistivity_times_mean_free_path_along_worst_axis_1e-16_ohm_m2": 12.9}, "structure": {"cell": {"a": 8.739, "b": 3.908, "c": 8.205, "beta": 108.74}, "sites": [["Mg", "4i", 0.3368, 0, 0.7784], ["Cu", "4i", 0.0055, 0, 0.6691], ["Cu", "4i", 0.3306, 0, 0.1044], ["Au", "2a", 0, 0, 0], ["Au", "4i", 0.333, 0, 0.432]], "relaxed_in": "r²SCAN", "starting_structure": "a calculated one from the Alexandria database"}, "ground_state": {"method": "r²SCAN", "program": "dft", "energy_above_hull_meV_per_atom": 78, "magnetic_order": "none"}, "notes_on_the_results": {"notes": ["The plasma frequency is 7.97 eV at 10° from a, 6.97 along b and 6.28 at 10° from the normal to the ab plane, with a root mean square of 7.11. On their own k-mesh, these sums have 0.27 states per eV and atom at the Fermi level.", "The resistivity times λ is 8.28 × 10⁻¹⁶ Ω m² at 10° from a, 10.9 along b and 12.9 at 10° from the normal to the ab plane, with a harmonic mean of 10.3."]}, "run_times": {"this_property": ["r²SCAN single point with band energies, 11 runs (9 atoms, 320 k-points): from 11 s (bands at 164 k-points) to 28 s (bands at 837 k-points) on 16 vCPUs (AMD EPYC), summing to 3.1 min.", "BoltzTraP2, band interpolation and Boltzmann transport, 3 runs (9 atoms, 5 bands): from 13 s (164 irreducible k-points) to 15 s (1,101 irreducible k-points) on 4 vCPUs (Intel Xeon), summing to 42 s.", "BoltzTraP2, band interpolation and Boltzmann transport (9 atoms, 5 bands, 3,350 irreducible k-points): 33 s on 32 vCPUs (Intel Xeon).", "Together these used 71 vCPU-minutes."]}}